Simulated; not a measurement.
{"formula": "SrMgGa", "space_group": "C2/m", "property": "relaxed structure and formation energy", "method": {"name": "r²SCAN", "program": "dft", "known_error": "On alloys and other crystals with few anions or none in our tests, it missed measured formation enthalpies by 0.05 eV per atom and volumes by 1.5% on average. Its competing phases and elements may have used one too. Put on one zero, their energies agreed within 0.13 meV per atom in nine of ten, but about one magnetic run in fifty ended in another state."}, "notes": ["A learned potential took the relaxation's first steps, and DFT finished it. No distortion of lower symmetry was looked for, except any that an order of spins or orbitals brings, so the crystal may be unstable against one.", "The hull is built from a list of measured and predicted phases of these elements, in the same method. Most of those were relaxed by a learned potential and then loosely by DFT, which in a few left the potential's cell as it was.", "The states at the Fermi level are averaged over about 0.1 eV."], "structure": {"cell": {"a": 11.625, "b": 4.696, "c": 7.983, "beta": 129.74}, "sites": [["Sr", "4i", 0.0687, 0, 0.3197], ["Mg", "4i", 0.307, 0, 0.9115], ["Ga", "4i", 0.36, 0, 0.3164]], "relaxed_in": "r²SCAN", "before_relaxation": {"source": "a calculated one, made by putting other elements into a structure from the Materials Project or the Crystallography Open Database and relaxing it with the learned potential PET-OMat", "space_group": "C2/m", "cell": {"a": 11.533, "b": 4.728, "c": 7.948, "beta": 128.16}, "sites": [["Sr", "4i", 0.0695, 0, 0.3187], ["Mg", "4i", 0.3098, 0, 0.9145], ["Ga", "4i", 0.3611, 0, 0.3186]]}}, "values": {"formation_energy_eV_per_atom": -0.347, "energy_above_hull_meV_per_atom": 35, "cohesive_energy_eV_per_atom": 2.46, "band_gap_eV": 0.0, "states_at_fermi_level_per_eV_per_atom": 0.58, "unenhanced_sommerfeld_coefficient_mJ_per_K2_per_mol_of_atoms": 1.37, "density_g_per_cm3": 3.6, "volume_Å3_per_atom": 27.92, "magnetic_order": "none", "dimensions_of_bonding": 3, "is_polar": false, "nearest_neighbours_Å": {"Ga–Ga": 2.64, "Mg–Ga": 2.84, "Sr–Ga": 3.36}, "neighbours": {"Sr": "5 Ga (2 at 3.36 and 3 at 3.40 Å), 6 Mg at 3.49 to 3.80 Å and 4 Sr (2 at 4.01, 1 at 4.09 and 1 at 4.26 Å)", "Mg": "3 Ga (2 at 2.84 and 1 at 2.88 Å), 3 Mg (2 at 3.41 and 1 at 3.75 Å) and 6 Sr at 3.49 to 3.80 Å", "Ga": "1 Ga at 2.64 Å, 3 Mg (2 at 2.84 and 1 at 2.88 Å) and 5 Sr (2 at 3.36 and 3 at 3.40 Å)"}, "lowest_mixture_of_other_formulas": [{"formula": "SrMg2Ga2", "space_group": "I4/mmm", "share_of_atoms": 0.469, "formation_energy_eV_per_atom": -0.39, "structure_is_from": "OQMD"}, {"formula": "Sr8Ga7", "space_group": "P2_13", "share_of_atoms": 0.312, "formation_energy_eV_per_atom": -0.481, "structure_is_from": "the Materials Project"}, {"formula": "SrMg2", "space_group": "P6_3/mmc", "share_of_atoms": 0.219, "formation_energy_eV_per_atom": -0.111, "structure_is_from": "the Materials Project"}], "energy_above_that_mixture_meV_per_atom": 11}, "notes_on_the_results": {"notes": ["The formation energy is relative to fcc Sr (ferromagnetic in r²SCAN, unlike the real metal; the moments lower it by about 8 meV per atom), hcp Mg and α-Ga.", "The crystal lies 35 meV per atom above another structure of this formula, one from Alexandria in space group P4/nmm. That structure has a formation energy of −0.382 eV per atom and 27.8 Å³ per atom, and is listed with 6 atoms in its primitive cell. On its own mesh of k-points, that structure's gap is zero in r²SCAN.", "No moments survive from a start with parallel spins."]}, "run_times": {"relaxation_and_ground_state": ["The learned potential PET-MAD, first guess at the structure, which DFT may not use (6 atoms): 14 s on 4 vCPUs (AMD EPYC).", "r²SCAN single point, 4 runs (6 atoms): from 11 s (200 k-points, light settings) to 24 s (576 k-points) on 4 vCPUs (AMD EPYC), summing to 68 s.", "r²SCAN relaxation (6 atoms, 240 k-points, 4 steps): 11 s on 16 vCPUs (AMD EPYC).", "r²SCAN single point with band energies (6 atoms, 288 k-points, bands at 396 k-points): 11 s on 16 vCPUs (AMD EPYC).", "Together these used 11 vCPU-minutes."]}}